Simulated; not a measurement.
{"formula": "CsF", "space_group": "Fm-3m", "property": "an insulator's quasiparticle gap, as photoemission measures it", "method": {"name": "a repeat of G₀W₀, starting from the crystal as relaxed in r²SCAN", "program": "VASP 6.6.1", "settings": {"start": "r²SCAN"}, "as_run": ["G₀W₀ was repeated only on a coarser k-mesh and with the smaller bases, with no estimate of the repeat's own error. The corrections for finer meshes and for the largest basis are our DFT code's in both results, and are unchecked."], "by_quantity": ["band gap, least direct gap: G₀W₀ from r²SCAN"], "the_first_calculation_in_general": "One step of many-body perturbation theory corrects a starting functional's band edges for screened exchange and correlation. Excitons, phonons and spin–orbit coupling, which usually lower absorption edges, are left out. Started from r²SCAN it averaged 0.1 eV above 24 simple solids' measured gaps, and started from HSE06 0.3, scattering by 0.2. From r²SCAN, shallow filled d levels left gaps too narrow, by 1.4 eV in CuCl and 0.5 in ZnO, probably partly because our basis is incomplete. Our DFT code calculates the quasiparticle levels. Our own scripts extrapolate them in plane waves and k-points, interpolate the corrections onto the crystal's denser bands, and for heavy atoms may estimate spin–orbit coupling from its effect in r²SCAN."}, "notes": ["VASP repeated G₀W₀ from r²SCAN on the ground state's structure, with its own PAW files, on 64 k-points. VASP also repeated the runs that extrapolate the basis, up to a cutoff of 400 eV in the screening, on a coarse mesh. The corrections for finer meshes and higher cutoffs are our DFT code's."], "caution": "Some of these results are doubtful; see the notes after them.", "values": {"band_gap_by_G₀W₀_from_r²SCAN_in_eV": 9.01, "least_direct_gap_by_G₀W₀_from_r²SCAN_in_eV": 9.38, "excess_of_the_least_direct_gap_over_the_band_gap_by_G₀W₀_from_r²SCAN_in_eV": 0.36}, "structure": {"cell": {"a": 6.012}, "sites": [["Cs", "4a", 0, 0, 0], ["F", "4b", 0.5, 0.5, 0.5]], "relaxed_in": "r²SCAN", "starting_structure": "a measured one from the Crystallography Open Database"}, "notes_on_the_results": {"notes": ["Band gap by G₀W₀: 9.01 eV with VASP's runs in place of those of our DFT code, against 9.06 from our DFT code alone. The least direct gap is 9.38 eV, against 9.45.", "G₀W₀ was repeated only on a coarser k-mesh and with the smaller bases, with no estimate of the repeat's own error. The corrections for finer meshes and for the largest basis are our DFT code's in both results, and are unchecked."]}, "run_times": {"this_calculation": ["VASP, G₀W₀@r²SCAN quasiparticle energies with their ground state, 4 runs (2 atoms): from 24 s (2×2×2 k-mesh, 128 bands, 100 eV screening cutoff) to 2.4 min (2×2×2 k-mesh, 992 bands, 400 eV screening cutoff) on 16 vCPUs, summing to 4.5 min."]}}